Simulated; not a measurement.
{"formula": "LaCuZnP2", "space_group": "P3m1", "property": "Seebeck coefficient against doping and temperature", "of": {"carriers": "electrons"}, "method": {"name": "Boltzmann equation at a constant relaxation time, on r²SCAN's bands with spin–orbit coupling", "program": "Our DFT code and BoltzTraP2 26.3.1", "known_error": "In our tests on 18 doped crystals with gaps under 1 eV in r²SCAN, it missed 76 measured coefficients by 24 μV/K in the median, and nine in ten by under 100."}, "notes": ["BoltzTraP2 interpolated the bands from 410 k-points that symmetry leaves distinct, and misses further points near the edges by about 1 meV.", "Each mass is that of one parabolic band with as many electrons and the same conductivity or Seebeck coefficient. Those are of the electrons alone, and count the undoped crystal's own among them.", "The values without an axis are for grains of all orientations side by side.", "While one sign of carrier conducts, the coefficient depends on how the relaxation time changes with energy, and not on its length. The second set of values has scattering in proportion to the density of states, which in doped crystals missed measurements by more, nearly always falling short, and sometimes had the wrong sign.", "Doping only moves the Fermi level in the static crystal's bands, which is crude at 10²¹ per cm³. Phonon drag and polarons are left out, and whether the crystal can be so doped or so heated isn't calculated."], "caution": "Some of these results are doubtful; see the notes after them.", "values": {"net_doping_per_cm3": [1e+18, 1e+19, 1e+20, 1e+21], "seebeck_coefficient_microvolt_per_K": {"300 K": [-463, -296, -123, -34], "600 K": [-74, -245, -198, -72], "900 K": [-39, -86, -219, -108]}, "seebeck_coefficient_with_scattering_by_density_of_states_microvolt_per_K": {"300 K": [-400, -245, -82, -2], "600 K": [-8, -168, -142, -14], "900 K": [-5, -38, -148, -36]}, "seebeck_coefficient_by_axis_microvolt_per_K": {"a": {"300 K": [-454, -298, -126, -40], "600 K": [-12, -214, -204, -85], "900 K": [-2, -52, -224, -125]}, "c": {"300 K": [-475, -293, -119, -22], "600 K": [-194, -293, -188, -47], "900 K": [-115, -152, -212, -73]}}, "conductivity_over_relaxation_time_1e18_per_ohm_m_s": {"300 K": [0.082, 0.78, 7.3, 51], "600 K": [0.72, 1.0, 6.7, 49], "900 K": [2.9, 2.9, 6.5, 46]}, "conductivity_over_relaxation_time_by_axis_1e18_per_ohm_m_s": {"a": {"300 K": [0.069, 0.65, 6.2, 49], "600 K": [0.72, 0.91, 5.8, 48], "900 K": [2.9, 2.9, 6.0, 47]}, "c": {"300 K": [0.11, 1.0, 9.6, 55], "600 K": [0.73, 1.2, 8.4, 51], "900 K": [2.8, 3.0, 7.6, 45]}}, "undoped_seebeck_coefficient_microvolt_per_K": {"300 K": -57, "600 K": -43, "900 K": -34}, "undoped_seebeck_coefficient_with_scattering_by_density_of_states_microvolt_per_K": {"300 K": 64, "600 K": 16, "900 K": -2}, "undoped_seebeck_coefficient_by_axis_microvolt_per_K": {"a": {"300 K": 59, "600 K": 19, "900 K": 3}, "c": {"300 K": -294, "600 K": -170, "900 K": -111}}, "undoped_conductivity_over_relaxation_time_1e18_per_ohm_m_s": {"300 K": 0.023, "600 K": 0.72, "900 K": 2.8}, "undoped_conductivity_over_relaxation_time_by_axis_1e18_per_ohm_m_s": {"a": {"300 K": 0.023, "600 K": 0.72, "900 K": 2.9}, "c": {"300 K": 0.023, "600 K": 0.71, "900 K": 2.8}}, "undoped_carriers_of_each_sign_per_cm3": {"300 K": 1.6e+17, "600 K": 5.5e+18, "900 K": 2.5e+19}, "fermi_level_above_the_conduction_band_bottom_eV": {"300 K": [-0.08, -0.02, 0.07, 0.3], "600 K": [-0.13, -0.09, 0.03, 0.28], "900 K": [-0.14, -0.12, -0.02, 0.25]}, "conductivity_mass_in_electron_masses": {"300 K": [0.36, 0.36, 0.39, 0.56], "600 K": [0.4, 0.41, 0.42, 0.58], "900 K": [0.46, 0.46, 0.48, 0.61]}, "seebeck_mass_in_electron_masses": {"300 K": [0.99, 0.99, 1.0, 1.1], "600 K": [1.0, 1.0, 1.0, 1.2], "900 K": [1.1, 1.1, 1.1, 1.3]}, "highest_power_factor_over_relaxation_time_1e10_W_per_m_K2_s": {"300 K": 11, "600 K": 29, "900 K": 54}, "doping_at_that_power_factor_per_cm3": {"300 K": 8e+19, "600 K": 2e+20, "900 K": 1e+21}, "seebeck_coefficient_at_that_power_factor_microvolt_per_K": {"300 K": -140, "600 K": -140, "900 K": -108}, "gap_of_these_bands_eV": 0.25}, "structure": {"cell": {"a": 4.055, "c": 6.789}, "sites": [["La", "1a", 0, 0, 0], ["Cu", "1b", "1/3", "2/3", 0.349], ["Zn", "1c", "2/3", "1/3", 0.6084], ["P", "1b", "1/3", "2/3", 0.7153], ["P", "1c", "2/3", "1/3", 0.2556]], "relaxed_in": "r²SCAN", "starting_structure": "a calculated one from the Alexandria database"}, "ground_state": {"method": "r²SCAN", "program": "our DFT code", "energy_above_hull_meV_per_atom": 0, "magnetic_order": "none"}, "repeats": [{"of": "Boltzmann transport at a constant relaxation time", "report": ["It rests on VASP's bands in r²SCAN, with spin–orbit coupling. Only the bands were repeated. Any amount by which they were moved apart is set by the first code's gaps, and is unchecked. The interpolation, the sums and what is assumed of the scattering are the same for both codes.", "The bands then have a gap of 0.25 eV.", "At the same dopings, the Seebeck coefficients in μV/K are −466, −296, −123 and −34 at 300 K; −74, −249, −198 and −72 at 600 K; −39, −87, −220 and −108 at 900 K.", "Undoped, the coefficient is −56 at 300 K; −43 at 600 K; −33 at 900 K.", "The doped conductivities over the relaxation time, in 10¹⁸/(Ω m s), are 0.082, 0.78, 7.3 and 51 at 300 K; 0.7, 0.99, 6.7 and 49 at 600 K; 2.8, 2.9, 6.5 and 46 at 900 K."], "run_times": {"this_calculation": ["BoltzTraP2, band interpolation and Boltzmann transport (5 atoms, 10 bands, 410 irreducible k-points): 24 s on 4 vCPUs (AMD EPYC).", "BoltzTraP2, band interpolation and search for valleys (5 atoms, 10 bands, 410 irreducible k-points): 24 s on 4 vCPUs (AMD EPYC)."]}}], "notes_on_the_results": {"notes": ["The undoped crystal's own electrons and holes change the coefficient by 10 μV/K or more up to 10¹⁸ per cm³ at 300 K, up to 10¹⁹ at 600 K and up to 10²⁰ at 900 K, and the second set's often at heavier doping and lower temperature too. Those values hang on the gap, and on giving electrons and holes the same relaxation time. r²SCAN usually makes a gap too narrow. HSE06 gives these bands a gap of 0.48 eV.", "The bands have a gap of 0.25 eV, against a gap of 0.26 eV without spin–orbit coupling. r²SCAN puts empty f bands too low and filled ones too high, so these results would be unreliable if the narrow f bands of La lay near a band edge, which this calculation doesn't tell.", "Within 0.3 eV of their bottom, the conduction bands have minima at L (3 valleys). Valleys with a barrier of under 15 meV between them count as one.", "The undoped values hang on the gap, and the coefficient above all on the assumption that electrons and holes have the same relaxation time. At 300 and 600 K the two sets disagree even in its sign, so the bands alone don't settle it.", "The highest power factor is sought among the dopings of 10¹⁷ to 10²¹ per cm³ that give the coefficient the carriers' own sign, and leave the Fermi level within 0.5 eV of the gap. At 900 K it is still rising at one of those limits.", "The remaining notes are on the crystal's structure and ground state.", "In r²SCAN, a gap as narrow as this crystal's is often half the real one, or less."]}, "run_times": {"this_property": ["Our DFT code, r²SCAN+SOC single point with band energies, 3 runs (5 atoms, 240 k-points): from 11 s (bands at 54 k-points) to 20 s (bands at 199 k-points) on 16 vCPUs (AMD EPYC), summing to 49 s.", "Our DFT code, r²SCAN+SOC single point with band energies (5 atoms, 240 k-points, bands at 23 k-points): 13 s on 4 vCPUs (AMD EPYC).", "BoltzTraP2, band interpolation and Boltzmann transport (5 atoms, 10 bands, 410 irreducible k-points): 23 s on 4 vCPUs (Intel Xeon).", "BoltzTraP2, band interpolation and search for valleys (5 atoms, 10 bands, 410 irreducible k-points): 43 s on 4 vCPUs (Intel Xeon).", "Together these used 18 vCPU-minutes."]}}